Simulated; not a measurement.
{"formula": "Sr6Se5S", "space_group": "C2/m", "property": "core-level shift in X-ray photoemission", "of": {"line": "Sr 3d", "reference": "strontium, in space group 225"}, "method": {"name": "r²SCAN without spin–orbit coupling, with a core electron taken out of one atom in a supercell of 36 atoms, and the valence electrons relaxed (ΔSCF). Our own script subtracts the reference crystal's result", "program": "VASP 6.6.1, with our DFT code and pydefect 0.10.1 for a charged supercell's images", "known_error": "In our tests on 31 lines of mostly covalent crystals with a gap and no oxygen or halogen, it missed the measured shifts by 0.3 eV on average, usually too high, and by about 0.9 in diamond, AlN and ZnS, while in ionic oxides most shifts were about 1 eV too high."}, "notes": ["The hole leaves the supercell charged. The screening part includes a correction of +0.43 eV for its periodic images, with the electrons' permittivity of 4.7 that our DFT code gives in r²SCAN.", "Counted from the valence band's top, as the known error's measurements of such crystals are too, a shift tells as much of that top as of the atom's charge. Counted from the Fermi level, as most spectra are, the line would lie higher by up to that top's real distance from the conduction band. The top is r²SCAN's, whose error differs between kinds of state, so a small shift between two crystals with unlike tops may be the functional's.", "The sites of Sr are numbered as the structure lists them, and a value without a site is the mean over its atoms.", "A positive shift is a higher binding energy than the reference's. The initial-state part is from the level's depth in the ground state, and the screening part is positive where the hole is screened less well than in the reference. Satellites, vibrations and surfaces are left out.", "The level's depth is from the crystal's own cell, and the screening part from two runs of the supercell with the same settings, with the hole and without. There the hole's atom is a species of its own, and the others may have softer PAW files.", "The reference was calculated at its measured structure.", "The remaining notes are on the crystal's structure and ground state.", "The gap in r²SCAN+rVV10 is typically 20 to 30% too narrow, by our tests."], "values": {"binding_energy_from_the_valence_band_top_eV": 132.38, "binding_energy_shift_eV": -1.82, "initial_state_part_eV": -3.08, "screening_part_eV": 1.26, "binding_energy_from_the_valence_band_top_by_site_eV": {"Sr1": 132.4, "Sr2": 132.38}, "binding_energy_shift_by_site_eV": {"Sr1": -1.8, "Sr2": -1.82}, "initial_state_part_by_site_eV": {"Sr1": -3.06, "Sr2": -3.08}, "screening_part_by_site_eV": {"Sr1": 1.26, "Sr2": 1.26}, "counted_from": "the valence band's top", "reference_counted_from": "the Fermi level"}, "structure": {"cell": {"a": 7.6, "b": 13.162, "c": 7.598, "beta": 109.48}, "sites": [["Sr", "4i", 0.2546, 0, 0.7468], ["Sr", "8j", 0.2464, 0.3361, 0.7473], ["Se", "2a", 0, 0, 0], ["Se", "4g", 0, 0.3324, 0], ["Se", "4h", 0, 0.1666, 0.5], ["S", "2d", 0, 0.5, 0.5]], "relaxed_in": "r²SCAN+rVV10", "starting_structure": "a calculated one from the Alexandria database"}, "ground_state": {"method": "r²SCAN+rVV10", "program": "our DFT code", "energy_above_hull_meV_per_atom": 4, "magnetic_order": "none"}, "run_times": {"this_property": ["Our DFT code, r²SCAN DFPT permittivity and Born charges with their ground state (12 atoms, 60 k-points, further k-points of its own for the field's response): 31 s on 16 vCPUs (AMD EPYC).", "pydefect, image-charge correction: 3 s on 4 vCPUs (AMD EPYC).", "Its runs, timed or not, include those on its reference."]}}